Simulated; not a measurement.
{"formula": "LaZrTa3O11", "space_group": "C2", "property": "Bader charges", "method": {"name": "r²SCAN, with Bader's analysis of the density", "program": "our DFT code", "known_error": "In our tests on over 100 crystals, our DFT code's and VASP's mean charges of an element differed by 0.01 e in the median, and by about 0.3 e at most, in perchlorates, where our DFT code's match a calculation with all the electrons."}, "notes": ["Sites are numbered by element in the order of the structure's list, and are given only where an element's atoms differ by 0.05 e or more.", "A Bader charge is not an oxidation state: in a salt it's usually smaller, and in an alloy it also counts how the atoms share the space.", "Our own script averages the atoms' charges, and gives any maximum of the density on a bond between two like atoms of a non-metal or metalloid to those atoms.", "The values leave out spin–orbit coupling.", "The remaining notes are on the crystal's structure and ground state.", "In a wide-gap oxide of Ti, V, Nb, Ta, Mo or W, the gap in r²SCAN is typically 0 to 15% below the measured edge of absorption, by our tests.", "With spin–orbit coupling a gap in r²SCAN is usually too narrow, so it needn't be nearer the real one than the gap without."], "structure": {"cell": {"a": 6.297, "b": 10.872, "c": 12.506, "beta": 90.22}, "sites": [["La", "2a", 0, 0, 0], ["La", "2b", 0, 0.3341, 0.5], ["Zr", "4c", 0.1778, 0.8473, 0.2485], ["Ta", "2a", 0, 0.3339, 0], ["Ta", "2b", 0, 0.9961, 0.5], ["Ta", "4c", 0.138, 0.1689, 0.2518], ["Ta", "4c", 0.1794, 0.4888, 0.2495], ["O", "4c", 0.0045, 0.0032, 0.7915], ["O", "4c", 0.0012, 0.3347, 0.2916], ["O", "4c", 0.0893, 0.1978, 0.0955], ["O", "4c", 0.0938, 0.1378, 0.4056], ["O", "4c", 0.1235, 0.5476, 0.7494], ["O", "4c", 0.1391, 0.7929, 0.7515], ["O", "4c", 0.1514, 0.4532, 0.0955], ["O", "4c", 0.1582, 0.8821, 0.4134], ["O", "4c", 0.2409, 0.8549, 0.085], ["O", "4c", 0.2459, 0.4813, 0.4047], ["O", "4c", 0.2513, 0.6623, 0.2512]], "relaxed_in": "r²SCAN", "starting_structure": "a calculated one from the Materials Project"}, "values": {"mean_charges_e": {"La": 2.25, "Zr": 2.71, "Ta": 3.05, "O": -1.28}, "charges_of_unlike_sites_e": {"O1": -1.32, "O2": -1.32, "O3": -1.29, "O4": -1.29, "O5": -1.25, "O6": -1.25, "O7": -1.28, "O8": -1.29, "O9": -1.3, "O10": -1.29, "O11": -1.25}, "mean_basin_volumes_Å3": {"La": 19.0, "Zr": 9.8, "Ta": 9.0, "O": 13.8}}, "ground_state": {"method": "r²SCAN", "program": "our DFT code", "energy_above_hull_meV_per_atom": 0, "magnetic_order": "none"}, "notes_on_the_results": {"notes": ["The basins leave out 3% of the cell, where the density is under 0.001 electrons per bohr³."]}, "run_times": {"this_property": ["Our DFT code, r²SCAN single point with Bader charges (32 atoms, 108 k-points): 45 s on 16 vCPUs (AMD EPYC)."]}}